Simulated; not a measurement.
{"formula": "Na2CuP", "space_group": "Cmcm", "property": "quasiparticle band gap", "method": {"name": "G₀W₀ from r²SCAN with the DFT code's correction for the incomplete basis, without phonons or spin–orbit coupling, but for the values that name the coupling", "program": "The DFT code, with the basis correction from", "known_error": "In our tests on 40 compounds of Cu, G₀W₀ from r²SCAN with the basis correction and the self-energy's diagonal alone missed 26 measured band gaps by 0.3 eV on average (by 14% in the median) and by 0.8 at worst, and was too wide in 6 and too narrow in 20. It lay from 0.19 eV below to 0.78 eV above the 14 measured optical gaps, which excitons can lower, and differed from them by 7% in the median. Spin–orbit coupling was included in those tests."}, "notes": ["For the gap with spin–orbit coupling, each band edge is moved as the coupling moves it in r²SCAN.", "Coordinates of k are in the reciprocal axes of the conventional cell."], "values": {"band_gap_eV": 1.47, "gap_type": "indirect", "valence_top_at": "zone-boundary point k = (1, 0, 0)", "conduction_bottom_at": "Γ", "least_direct_gap_eV": 1.64, "least_direct_gap_at": "zone-boundary point k = (1, 0, 0)", "numerical_error_eV": 0.26, "quasiparticle_weight_at_valence_top": null, "quasiparticle_weight_at_conduction_bottom": 0.76, "gap_between_the_same_states_in_r²SCAN_eV": null, "gap_between_the_same_states_with_bare_exchange_eV": null, "band_gap_with_spin_orbit_eV": 1.47, "least_direct_gap_with_spin_orbit_eV": 1.63}, "structure": {"cell": {"a": 8.632, "b": 6.928, "c": 5.186}, "sites": [["Na", "8g", 0.1728, 0.3573, 0.25], ["Cu", "4a", 0, 0, 0], ["P", "4c", 0, 0.7398, 0.25]], "relaxed_in": "r²SCAN", "starting_structure": "a measured one from the Crystallography Open Database"}, "ground_state": {"method": "r²SCAN", "program": "dft", "energy_above_hull_meV_per_atom": 0, "band_gap_eV": 0.82, "magnetic_order": "none"}, "notes_on_the_results": {"notes": ["On 105 k-points, with the screening and the empty bands cut off at 100 eV, G₀W₀'s gap is an unconverged 1.11 eV at the final edges' k-points. Extrapolating the mesh, from 36 and 105 points, changes that by +0.01 eV. The DFT code's own correction for the incomplete basis, taken from two further runs on that finer mesh, one without it and one with it and with the program's own choice of bands and screening cutoff, changes it by +0.35 eV. An edge lies between the mesh's points, where the correction is interpolated. The numerical error is about ±0.26 eV, mostly from the basis. The basis's share of that error isn't measured for this crystal, but is taken as 40% of the correction, and at least 0.25 eV.", "The correction brings another state to the valence top, which lies between the mesh's points, so its weight Z and the gaps between the same states aren't given.", "The compact d levels of Cu converge very slowly with the basis in GW, so where they form a band edge, the gap rests on the DFT code's correction for that basis, and may be off by a few tenths of an eV.", "Spin–orbit coupling changes r²SCAN's gap by under 0.02 eV.", "As is usual, this G₀W₀ takes only the self-energy's diagonal, and linearises the quasiparticle equation. The weights Z are from the runs without the basis correction.", "The DFT code gives the quasiparticle levels and their correction for the basis, and our own scripts extrapolate them in k-points and interpolate them onto a denser mesh of k-points."]}, "run_times": {"this_property": ["G₀W₀@r²SCAN quasiparticle energies with their ground state (8 atoms, 36 k-points, 394 bands, 100 eV screening cutoff): 18 s on 4 vCPUs (Intel Xeon).", "G₀W₀@r²SCAN quasiparticle energies with their ground state (8 atoms, 105 k-points, 394 bands, 100 eV screening cutoff): 41 s on 16 vCPUs (Intel Xeon).", "r²SCAN single point with band energies (8 atoms, 144 k-points, bands at 31 k-points): 11 s on 4 vCPUs (Intel Xeon).", "G₀W₀@r²SCAN quasiparticle energies without the basis correction, with their ground state (8 atoms, 105 k-points, 394 bands, 100 eV screening cutoff): 72 s on 4 vCPUs (Intel Xeon).", "G₀W₀@r²SCAN quasiparticle energies with the basis correction, with their ground state (8 atoms, 105 k-points, 252 bands, 100 eV screening cutoff): 76 s on 4 vCPUs (Intel Xeon).", "r²SCAN+SOC single point with band energies (8 atoms, 96 k-points, with a search for the band edges over many further k-points): 8 s on 16 vCPUs (Intel Xeon).", "Together these used 25 vCPU-minutes."]}}